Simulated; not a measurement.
{"formula": "BaCuF4", "space_group": "I4/mcm", "property": "effective masses", "method": {"name": "r²SCAN without spin–orbit coupling or phonons, as the bare bands' conductivity masses, averaged over each edge's carriers at 300 K", "program": "The DFT code and BoltzTraP2 26.3.1"}, "notes": ["A carrier's mass is the harmonic mean over directions.", "The distance to the next band is the least at one k-point, among the states within 0.1 eV of the edge.", "Spin–orbit coupling splits a degenerate valence top, and can make the holes' density-of-states mass lighter.", "The moments are held in their order, which a real crystal may have lost at 300 K. Another order, even of nearly the same energy, can halve or double a heavy mass.", "Values are capped at 50 mₑ. A heavier mass is only rough, and the interpolation's noise can make it far too light.", "The remaining notes are on the crystal's structure and ground state.", "r²SCAN can choose the wrong magnetic order, or give one to a crystal that really has none."], "caution": "Some of these results are doubtful; see the notes after them.", "structure": {"cell": {"a": 5.991, "c": 10.936}, "sites": [["Ba", "4a", 0, 0, 0.25], ["Cu", "4d", 0, 0.5, 0], ["F", "16l", 0.1594, 0.6594, 0.1202]], "relaxed_in": "r²SCAN", "starting_structure": "a calculated one from the Alexandria database"}, "values": {"electron_mass_mₑ": 39, "electron_masses_by_direction_mₑ": {"in the ab plane": 27, "along c": "over 50"}, "electron_density_of_states_mass_mₑ": 21, "effective_density_of_conduction_states_at_300_K_per_cm3": 2.3e+21, "distance_to_the_next_conduction_band_of_its_spin_eV": 0.0, "hole_mass_mₑ": 21, "hole_masses_by_direction_mₑ": {"in the ab plane": 14, "along c": "over 50"}, "hole_density_of_states_mass_mₑ": 17, "effective_density_of_valence_states_at_300_K_per_cm3": 1.8e+21, "distance_to_the_next_valence_band_of_its_spin_eV": 0.0}, "ground_state": {"method": "r²SCAN", "program": "dft", "energy_above_hull_meV_per_atom": 20, "magnetic_order": "antiferromagnetic"}, "notes_on_the_results": {"notes": ["Electrons: 26.7 mₑ in the ab plane and 430 along c, with a harmonic mean of 38.9. Their density-of-states mass, with all bands and valleys, is 20.5 mₑ. Two bands of one spin meet at the edge, to within 5 meV.", "Holes: 14.2 mₑ in the ab plane and 390 along c, with a harmonic mean of 20.9. Their density-of-states mass, with all bands and valleys, is 17.2 mₑ. Two bands of one spin meet at the edge, to within 5 meV.", "The gap of these bands, 2.52 eV, is well under HSE06's, 5.43, but HSE06 can overstate the gaps of such compounds, so either may be the nearer.", "The magnetic cell is twice as large as the crystal's primitive cell. That folds the bands, so the next band can be the same one, brought from another wavevector.", "The remaining notes are on the crystal's structure and ground state.", "Another structure of this formula, a measured one (COD 1534092) in space group Cmc2_1, lies 20 meV per atom below the crystal.", "Without a U, the gap in r²SCAN of a compound with moments on an open d shell can be several times too narrow."], "on_the_method": {"known_error": "We have no test on magnets or on bands as narrow as its electrons' and holes', whose masses depend strongly on the functional, and whose real carriers often hop as small polarons."}}, "run_times": {"this_property": ["r²SCAN single point with band energies, 4 runs (24 atoms, 100 k-points, spin-polarised): from 18 s (bands at 24 k-points) to 79 s (bands at 320 k-points) on 16 vCPUs (AMD EPYC), summing to 3.2 min.", "BoltzTraP2, band interpolation and Boltzmann transport (24 atoms, 20 bands, 30 irreducible k-points): 4 s on 4 vCPUs (AMD EPYC).", "Together these used 52 vCPU-minutes."]}}